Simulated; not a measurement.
{"formula": "ScCo4Sn4Ge2", "space_group": "I-42m", "property": "magnetocrystalline anisotropy and orbital moments", "method": {"name": "r²SCAN with spin–orbit coupling, in the projected form, by second variation, summed by tetrahedra, without the spins' canting", "program": "dft", "known_error": "On 20 ferromagnetic metals in our tests, given their measured structures and orders, it had the measured easy direction for 16 and the anisotropy constant within a factor of two for 10, but another order can reverse its sign. r²SCAN has no unique form for spins that can tilt. On 60 random magnets with small cells, in the DFT code but with smearing, older PAW data and coarser k-meshes, the spin–orbit part in its multicollinear form, which we trust less, differed from the projected form's by a median of 21%, and had the other sign for 6."}, "notes": ["The anisotropy is for 0 K, and includes the dipolar energy. We haven't tested the orbital moments against measurements.", "The remaining notes are on the crystal's structure and ground state.", "r²SCAN puts the magnetic metals Cr, Fe and Co too low in energy beside many of their compounds, so one that has been made can seem unstable, most of all where that element is among its competing phases. r²SCAN puts grey tin, the reference for Sn, about 0.1 eV per atom too far below white tin, the metal (against the real difference in Mehl et al., arXiv:2010.07168). So a metal's formation energy can be about 0.1 eV too high for each Sn atom, as our fit to measured intermetallics also finds, with a wide scatter. That changes its energy above the hull only where elemental Sn is a competing phase."], "caution": "Some of these results are doubtful; see the notes after them.", "values": {"anisotropy_constant_MJ_per_m3": -0.024, "anisotropy_energy_meV_per_magnetic_atom": -0.0068, "easy_plane_at_right_angles_to": "c", "direction_is_clear_of_the_k_point_error": false, "spin_magnetisation_T": 0.07, "orbital_moments_μB": {"spins along c": {"Sc": 0.004, "Co": 0.014}, "spins along a": {"Sc": -0.002, "Co": 0.016}}}, "structure": {"cell": {"a": 6.277, "c": 9.439}, "sites": [["Sc", "2a", 0, 0, 0], ["Co", "8i", 0.1846, 0.1846, 0.4338], ["Sn", "8i", 0.1723, 0.1723, 0.7094], ["Ge", "4c", 0, 0.5, 0]], "relaxed_in": "r²SCAN", "starting_structure": "a calculated one from the Open Quantum Materials Database"}, "ground_state": {"method": "r²SCAN", "program": "dft", "energy_above_hull_meV_per_atom": 84, "magnetic_order": "ferromagnetic"}, "notes_on_the_results": {"notes": ["Spin–orbit coupling is added to the collinear state by second variation. In r²SCAN the spin moments within atomic spheres are Sc 0.05, Co 0.33 μB.", "The spins come out lying in the plane at right angles to c. Along c they cost 0.0068 meV per magnetic atom more, so K = −0.024 MJ/m³, to within about 0.041 from the k-points and how they are summed. K is too near its error, so which direction is easier isn't settled.", "In meV per magnetic atom, the energy along a less that along c is made of −0.0050 from spin–orbit coupling in second variation with smearing, −0.0016 from removing the smearing and −0.0002 from the dipolar fields between the atoms (without a sample's shape). Half the change in each element's spin–orbit energy is Sc −0.0002, Co −0.0092, Sn +0.0045, Ge −0.0001. That splits what two elements cause together equally between them, and would add up to the first part if second order were exact.", "Orbital moments are means over a site's atoms, projected on orthogonalised (Löwdin) atomic orbitals, in second variation, and positive where parallel to the atom's spin.", "The anisotropy field 2|K|/M would be 0.80 T, but no field, magnetic hardness or energy product is given as a value, since K's sign isn't settled.", "The dipolar part is summed over the spin density of the run without spin–orbit coupling. It leaves out each atom's field on itself, taking an atom to be all the points that lie nearest to it.", "In its projected form, r²SCAN sees the spin density only along the direction that is being tested, so a tilt of the spins away from that direction has no exchange field. Symmetry lets the spins cant when they lie along some of these directions. The projected form leaves out the energy of that canting, which can exceed the whole anisotropy, and reverse its sign.", "The finest k-mesh has 5,832 points. The directions' energies are summed on it by tetrahedra, which have no smearing but converge more slowly with the k-mesh. The density, the spin and orbital moments and the elements' shares have a Gaussian smearing of 0.1 eV. The PAW data and the cutoff, of 561 eV, are the defaults of the DFT code.", "The remaining notes are on the crystal's structure and ground state.", "DFT often gives a metal weak moments that the real one lacks, so this one's may not be real."]}, "run_times": {"this_property": ["r²SCAN single point (11 atoms, 6×6×6 k-mesh, spin-polarised): 43 s on 4 vCPUs (Intel Xeon).", "NumPy and SciPy, dipolar sum over the spin density: 7 s on 4 vCPUs (Intel Xeon).", "r²SCAN single point with force-theorem magnetic anisotropy, continued from the converged state, 2 runs (11 atoms, 6×6×6 k-mesh, spin-polarised): 6.1 min (12×12×12 k-mesh for the non-self-consistent bands) and 13 min (18×18×18 k-mesh for the non-self-consistent bands) on 4 vCPUs (Intel Xeon).", "Together these used 78 vCPU-minutes."]}}